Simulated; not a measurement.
{"formula": "La2PdPt3Ga2", "space_group": "P3m1", "property": "relaxed structure and formation energy", "method": {"name": "r²SCAN", "program": "our DFT code", "known_error": "On alloys and other crystals with few anions or none in our tests, it missed measured formation enthalpies by 0.05 eV per atom and volumes by 1.5% on average. Its competing phases and elements may have used any of our builds. Put on one zero, their energies agreed within 0.13 meV per atom in nine of ten, but about one magnetic run in fifty ended in another state."}, "notes": ["A learned potential took the relaxation's first steps, and DFT finished it. No distortion of lower symmetry was looked for, except any that an order of spins or orbitals brings, so the crystal may be unstable against one.", "The values with spin–orbit coupling rest on a further run, with no atom moved. All the others leave it out. In our tests on six compounds, our DFT code and VASP differed by 0.01 eV per atom on average in the coupling's effect on the formation energy.", "The hull is built from a list of measured and predicted phases of these elements, in the same method. Most of those were relaxed by a learned potential and then loosely by DFT, which in a few left the potential's cell as it was.", "In our tests the cohesive energies of 22 transition metals missed by 0.4 eV per atom on average, and a compound carries its elements' errors in proportion.", "The states at the Fermi level are averaged over about 0.1 eV.", "A label such as La1 counts that element's sites, in the structure's order.", "The formation energy is relative to double hcp La, fcc Pd (ferromagnetic in r²SCAN, unlike the real metal; the moments lower that metal by about 10 meV per Pd atom), fcc Pt and α-Ga.", "Our list of phases has no other structure of this formula, so none was compared."], "structure": {"cell": {"a": 4.403, "c": 9.871}, "sites": [["La", "1a", 0, 0, 0], ["La", "1b", "1/3", "2/3", 0.4946], ["Pd", "1a", 0, 0, 0.6801], ["Pt", "1a", 0, 0, 0.3221], ["Pt", "1b", "1/3", "2/3", 0.182], ["Pt", "1b", "1/3", "2/3", 0.8079], ["Ga", "1c", "2/3", "1/3", 0.248], ["Ga", "1c", "2/3", "1/3", 0.7549]], "relaxed_in": "r²SCAN", "before_relaxation": {"source": "a calculated one from the Open Quantum Materials Database", "space_group": "P3m1", "cell": {"a": 4.453, "c": 9.713}, "sites": [["La", "1a", 0, 0, 0], ["La", "1b", "1/3", "2/3", 0.4964], ["Pd", "1a", 0, 0, 0.6756], ["Pt", "1a", 0, 0, 0.3253], ["Pt", "1b", "1/3", "2/3", 0.1796], ["Pt", "1b", "1/3", "2/3", 0.8138], ["Ga", "1c", "2/3", "1/3", 0.2494], ["Ga", "1c", "2/3", "1/3", 0.7553]]}}, "values": {"formation_energy_eV_per_atom": -1.035, "energy_above_hull_meV_per_atom": 39, "cohesive_energy_eV_per_atom": 5.37, "band_gap_eV": 0.0, "states_at_fermi_level_per_eV_per_atom": 0.44, "unenhanced_sommerfeld_coefficient_mJ_per_K2_per_mol_of_atoms": 1.03, "density_g_per_cm3": 11.11, "volume_Å3_per_atom": 20.72, "magnetic_order": "none", "formation_energy_with_spin_orbit_eV_per_atom": -1.01, "band_gap_with_spin_orbit_eV": 0.0, "states_at_fermi_level_with_spin_orbit_per_eV_per_atom": 0.45, "dimensions_of_bonding": 3, "is_polar": true, "nearest_neighbours_Å": {"Pt–Ga": 2.6, "Pd–Ga": 2.65, "La–Pt": 3.06}, "neighbours": {"La1": "7 Pt (3 at 3.11, 3 at 3.17 and 1 at 3.18 Å), 1 Pd at 3.16 Å and 6 Ga (3 at 3.51 and 3 at 3.53 Å)", "La2": "5 Pt (3 at 3.06 and 2 at 3.09 Å), 3 Pd at 3.13 Å and 6 Ga (3 at 3.52 and 3 at 3.61 Å)", "Pd": "3 Ga at 2.65 Å, 3 Pt at 2.84 Å and 4 La (3 at 3.13 and 1 at 3.16 Å)", "Pt1 and Pt2": "3 Ga at 2.62 to 2.65 Å, 3 Pt at 2.89 Å and 4 La at 3.06 to 3.18 Å", "Pt3": "3 Ga at 2.60 Å, 3 Pd at 2.84 Å and 4 La (1 at 3.09 and 3 at 3.17 Å)", "Ga1": "6 Pt (3 at 2.62 and 3 at 2.65 Å) and 6 La (3 at 3.52 and 3 at 3.53 Å) [distorted icosahedron]", "Ga2": "3 Pt at 2.60 Å, 3 Pd at 2.65 Å and 6 La (3 at 3.51 and 3 at 3.61 Å) [distorted icosahedron]"}, "lowest_mixture_of_other_formulas": [{"formula": "LaPt2Ga", "space_group": "Pnma", "share_of_atoms": 0.444, "formation_energy_eV_per_atom": -1.121, "structure_is_from": "Alexandria"}, {"formula": "La2Pt3Ga2", "space_group": "Cmcm", "share_of_atoms": 0.259, "formation_energy_eV_per_atom": -1.138, "structure_is_from": "Alexandria"}, {"formula": "La4Pd12Ga", "space_group": "Im-3m", "share_of_atoms": 0.157, "formation_energy_eV_per_atom": -0.866, "structure_is_by_analogy": true}, {"formula": "La2PdPt3Ga4", "space_group": "P-4m2", "share_of_atoms": 0.139, "formation_energy_eV_per_atom": -1.047, "structure_is_from": "Alexandria"}], "energy_above_that_mixture_meV_per_atom": 39}, "notes_on_the_results": {"notes": ["No lower state came from starting with parallel or opposed spins."]}, "run_times": {"relaxation_and_ground_state": ["The learned potential PET-MAD, first guess at the structure, which DFT may not use (8 atoms): 11 s on 4 vCPUs (Intel Xeon).", "Our DFT code, r²SCAN single point, 8 runs (8 atoms): from 8 s (256 k-points, light settings) to 25 s (605 k-points) on 4 vCPUs (AMD EPYC), summing to 2.0 min.", "Our DFT code, r²SCAN single point, 4 runs (16 atoms, 128 k-points, spin-polarised, light settings): 13 to 33 s each on 16 vCPUs (AMD EPYC), summing to 89 s.", "Our DFT code, r²SCAN relaxation (8 atoms, 243 k-points, 5 steps): 22 s on 4 vCPUs (AMD EPYC).", "Our DFT code, r²SCAN single point with band energies (8 atoms, 300 k-points, bands at 191 k-points): 16 s on 16 vCPUs (AMD EPYC).", "Our DFT code, r²SCAN single point with density of states (8 atoms, 144 k-points, 1,152-point k-mesh for the density of states): 21 s on 4 vCPUs (AMD EPYC).", "Our DFT code, r²SCAN+SOC single point with density of states (8 atoms, 144 k-points, 1,152-point k-mesh for the density of states): 24 s on 16 vCPUs (AMD EPYC).", "Together these used 46 vCPU-minutes."]}}